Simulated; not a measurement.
{"formula": "Zn2GeSiN4", "space_group": "I-4", "property": "point defect", "of": {"defect": "Zn vacancy", "site": ["Zn", "2c", 0, 0.5, 0.25]}, "method": {"name": "r²SCAN supercell at one k-point, searched from several starting structures in PBEsol, corrected for its size, and set against HSE06's band edges", "program": "VASP 6.6.1, with our DFT code for the band edges and the permittivity, and pydefect 0.10.1 for the correction", "known_error": "This sort of defect wasn't checked systematically, but donors' levels deeper than 0.1 eV were 0.4 eV from measured ones on average, and anion vacancies' 0.6 eV, and localised holes were up to 0.8 eV too deep; formation energies were 0.5 eV off for Schottky and Frenkel pairs, nearly all in halides, and a like calculation of neutral oxygen vacancies was 0.8 eV off."}, "notes": ["At a charge of 0 or above, the vacancy's holes can bond the anions around it in many ways. So further starting structures brought those anions together, or moved one towards the empty site. The most promising new structures, if any, were also relaxed in r²SCAN, and count where it finds them clearly lower. A still lower one isn't ruled out.", "The remaining notes are on the crystal's structure and ground state.", "The gap in r²SCAN is typically 20 to 30% too narrow, by our tests."], "caution": "Some of these results are doubtful; see the notes after them.", "values": {"host_band_gap_eV": 4.0, "stable_charges": null, "transition_levels": [{"charges": "+4/+2", "above_valence_band_eV": null, "below_conduction_band_eV": null}, {"charges": "+2/+1", "above_valence_band_eV": null, "below_conduction_band_eV": null}, {"charges": "+1/-1", "above_valence_band_eV": null, "below_conduction_band_eV": null}, {"charges": "-1/-2", "above_valence_band_eV": 1.77, "below_conduction_band_eV": 2.23, "kind": "hole localised at the defect"}], "formation_energy_with_fermi_level_at_valence_band_top_eV": {"+4": 4.11, "+2": null, "+1": null, "-1": 6.58, "-2": 8.35}, "formation_energy_with_fermi_level_in_mid_gap_eV": 4.35, "growth_for_these_energies": {"chemical_potentials_from_elements_at_0_K_eV": {"Zn": 0.0}, "in_equilibrium_with": ["the phases into which the crystal would decompose, in its place", "elemental Ge", "elemental Zn", "solid ZnGeN₂ from the Materials Project"]}, "unpaired_electrons": {"+4": 0, "+2": 0, "+1": 1, "-1": 1, "-2": 0}, "capture_of_a_carrier": {"charge_before": -1, "captures": "electron", "zero_phonon_line_eV": 2.23, "relaxation_energy_eV": 0.66, "mean_phonon_energy_meV": 74, "huang_rhys_factor": 9.0, "classical_barrier_to_nonradiative_capture_eV": 0.93, "emission_peak_if_radiative_eV": 1.57, "emission_width_at_300_K_eV": 0.55}}, "structure": {"cell": {"a": 4.496, "c": 8.515}, "sites": [["Zn", "2a", 0, 0, 0], ["Zn", "2c", 0, 0.5, 0.25], ["Ge", "2b", 0, 0, 0.5], ["Si", "2d", 0, 0.5, 0.75], ["N", "8g", 0.2059, 0.2607, 0.6299]], "relaxed_in": "r²SCAN", "starting_structure": "a calculated one from the Open Quantum Materials Database"}, "ground_state": {"method": "r²SCAN", "program": "our DFT code", "energy_above_hull_meV_per_atom": 9, "magnetic_order": "none"}, "notes_on_the_results": {"notes": ["Charges from +4 to −2 were calculated, in a supercell of 80 atoms whose images lie 9.6 Å apart. There, at one mean-value k-point, away from Γ, VASP relaxed 40 defect structures with PBEsol, and then, with r²SCAN, the best at each charge that the defect held. A relaxation stops, often at its first step in the second functional, once it is predicted to gain under 4 meV more in the first or 8 meV in the second, and that gain is counted. One that runs out of steps may have up to 50 meV left. The size correction (after Kumagai and Oba) uses a static permittivity of 9.5 to 9.8 by axis. Of two sites it is on the one that is lowest at a charge of −2, by 0.16 eV in PBEsol. Its other charges were started only there, and on another site its levels may differ.", "Aligned by the mean electrostatic potential, HSE06's valence-band top lies 0.70 eV below r²SCAN's, and its conduction-band bottom 0.25 eV above r²SCAN's, whose gap is 3.05 eV with the supercell's settings. Unless it is said below, a deep level stays put while those edges move, so its depth changes by that edge's shift.", "The level (+1/−1) isn't settled, since if the localised hole comes out too deep, it comes out too near the valence band. The crossing (+1/−2) doesn't depend on that, and lies 1.11 eV above the valence-band top. At the level (−1/−2) the hole is localised on a single N (one with 1 Ge, 1 Si and 1 Zn neighbours). Its energy is taken from the orbital that it empties, in the distorted cell with that orbital filled, since r²SCAN would spread it out, and moves with the valence-band top from r²SCAN to HSE06. At a charge of +1 the hole has a wide orbital made of the band's own states, so that hole's energy is counted from the valence-band top, and moves with it from r²SCAN to HSE06. It isn't clear whether one of its orbitals shifts with a band edge from r²SCAN to HSE06, which leaves its level (+4/+1) unsettled.", "At a charge of −2, its 4 nearest N (at first 2.04 Å away) move about 0.1 Å outwards. At a charge of +1, with one unpaired electron and 69% of the atoms' spin on four N, its 4 nearest N (at first 2.04 Å away) move about 0.15 Å outwards. At a charge of +4, one N atom nearby moves 2.4 Å, into the empty site, and then has 2 N at 1.36 Å. At a charge of −1 the defect has the localised hole. 63% of its orbital is on one N, with 9% on another N nearby. The first N's bond to Si, of 1.69 Å, lengthens by 0.06 Å, its bond to Ge, of 1.81 Å, lengthens by 0.07 Å, and its bond to Zn, of 1.96 Å, lengthens by 0.04 Å.", "At a charge of +2 it or the atoms near it can rearrange, but the best such structure that was found misses being stable by 0.36 eV where it comes nearest: one N atom nearby moves 2.5 Å, into the empty site, and then has 2 N at 1.34 Å.", "By these energies the crystal can't form from N₂ at 1000 K and 1 bar (−1.03 eV for N), so, of the growths that its competing phases allow, the one that needs the least of that gas is taken, whether or not it is the best. These energies put the crystal 9 meV per atom above its competing phases of other formulas, which is within the functional's error, so it is taken as level with them, which narrows the chemical potentials' range or fixes them.", "At a charge of −1 the defect can capture an electron from the conduction-band bottom, which frees 2.23 eV. The atoms then move, by 1.4 amu^½ Å in mass-weighted distance, and give 0.66 eV to phonons, so the emission peaks at 1.57 eV. Of that relaxation, 0.19 eV is the correction for the cell's size, mostly for the ions' polarisation beyond it. The motion and its forces are only those within the cell. By the forces that set off that motion, the phonons' mean energy is 74 meV, and so the Huang–Rhys factor is 9.0. That makes the band 0.52 eV wide at half its height in the cold, and 0.55 eV at 300 K. The two states' parabolas cross 0.93 eV up, which is the classical barrier to capture without light. Any error in HSE06's gap passes into these energies. Stiff modes rule the phonons' mean energy, so the Huang–Rhys factor is a lower bound. In our tests in GaN, this method's emission peaks were 0.15 to 0.9 eV too low.", "The closed shell at a charge of +2 came out unstable beside a stable open one, from whose structure it wasn't started. So a lower form or spin of it may have been missed, and its energy and levels aren't settled. With the Fermi level at the valence-band top, Ge on Zn's site and a distant vacancy of Ge together cost 3.9 eV less, so there this vacancy may turn into such a pair.", "These numbers aren't settled, and are only for information. The charges that came out stable are +4, +1, −1 and −2. With the Fermi level at the valence-band top, the formation energy came out at 4.65 eV at a charge of +3, 5.08 eV at +2, 5.03 eV at +1 and 5.98 eV at 0. Counted from the valence-band top, the runs put the level (+4/+1) at 0.30 eV and the level (+1/−1) at 0.78 eV.", "The size correction reaches 2.4 eV, so the energy at a charge of +4 is less sure. Only the nearest neighbours are listed, so longer bonds may be left out. HSE06 often makes so wide a gap too narrow, by a few tenths of an eV or, in the widest, by over 2 eV, so levels may lie further from one edge or both than is given, and one just inside the true gap may be missed. The edges' error also passes into the formation energies of charged states, and of those with a shallow or localised carrier.", "Another form of this crystal is 4 meV per atom lower, so this one may be unstable to a distortion that this supercell can't hold."]}, "run_times": {"this_property": ["Our DFT code, r²SCAN single point (8 atoms, 5×5×5 k-mesh): 5 s on 4 vCPUs (AMD EPYC).", "Our DFT code, HSE06 single point with band energies (8 atoms, 75 k-points, bands at 3 k-points): 25 s on 16 vCPUs (AMD EPYC).", "Our DFT code, r²SCAN single point with band energies (8 atoms, 245 k-points, bands at 4 k-points): 7 s on 4 vCPUs (AMD EPYC).", "Our DFT code, r²SCAN DFPT Γ-point phonons, permittivity and Born charges with their ground state (8 atoms, 5×5×5 k-mesh, further k-points of its own for the field's response): 21 s on 16 vCPUs (Intel Xeon).", "pydefect, finite-size charge corrections, 49 runs: 2 to 4 s each on 4 vCPUs, summing to 2.0 min.", "Its runs, timed or not, include those on the perfect crystal, and any on an element, but not those behind its hull of competing phases."]}}